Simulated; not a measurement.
{"formula": "Tl2Sn(PO4)2", "space_group": "P-3", "property": "relaxed structure and formation energy", "method": {"name": "r²SCAN", "program": "our DFT code", "known_error": "On oxides and halides in our tests, it missed measured formation enthalpies by 0.07 eV per atom and volumes by 1% on average. Its competing phases and elements may have used any of our builds. Put on one zero, their energies agreed within 0.13 meV per atom in nine of ten, but about one magnetic run in fifty ended in another state."}, "notes": ["A learned potential took the relaxation's first steps, and DFT finished it. No distortion of lower symmetry was looked for, except any that an order of spins or orbitals brings, so the crystal may be unstable against one.", "The values with spin–orbit coupling rest on a further run, with no atom moved. All the others leave it out. In our tests on six compounds, our DFT code and VASP differed by 0.01 eV per atom on average in the coupling's effect on the formation energy.", "The hull is built from a list of measured and predicted phases of these elements, in the same method. Most of those were relaxed by a learned potential and then loosely by DFT, which in a few left the potential's cell as it was.", "Without spin–orbit coupling, which lowers free atoms of Tl, Pb, Bi and Po, the cohesive energy is too high.", "A label such as O1 counts that element's sites, in the structure's order.", "Our list of phases has no other structure of this formula, so none was compared.", "The gap in r²SCAN is typically 20 to 30% too narrow, by our tests.", "With spin–orbit coupling a gap in r²SCAN is usually too narrow, so it needn't be nearer the real one than the gap without."], "values": {"formation_energy_eV_per_atom": -2.011, "energy_above_hull_meV_per_atom": 0, "cohesive_energy_eV_per_atom": 4.85, "band_gap_eV": 4.18, "gap_is_direct": false, "least_direct_gap_eV": 4.28, "density_g_per_cm3": 5.71, "volume_Å3_per_atom": 16.04, "magnetic_order": "none", "formation_energy_with_spin_orbit_eV_per_atom": -1.98, "band_gap_with_spin_orbit_eV": 4.02, "least_direct_gap_with_spin_orbit_eV": 4.12, "dimensions_of_bonding": 3, "is_polar": false, "nearest_neighbours_Å": {"P–O": 1.52, "Sn–O": 2.04, "Tl–O": 2.88}, "neighbours": {"Tl": "7 O (3 at 2.88, 3 at 2.97 and 1 at 3.02 Å)", "Sn": "6 O at 2.04 Å [SnO₆ octahedron]", "P": "4 O (1 at 1.52 and 3 at 1.55 Å)", "O1": "1 P at 1.52 Å and 4 Tl (3 at 2.88 and 1 at 3.02 Å)", "O2": "1 P at 1.55 Å, 1 Sn at 2.04 Å (P–O–Sn 137°) and 1 Tl at 2.97 Å"}, "shortest_distances_of_other_pairs_Å": {"Tl–P": 3.38, "Tl–Tl": 3.98}, "lowest_mixture_of_other_formulas": [{"formula": "TlSn2(PO4)3", "space_group": "R-3", "share_of_atoms": 0.692, "formation_energy_eV_per_atom": -2.155, "structure_is_by_analogy": true}, {"formula": "Tl3PO4", "space_group": "P6_3", "share_of_atoms": 0.308, "formation_energy_eV_per_atom": -1.68, "structure_is_from": "the Materials Project"}], "energy_above_that_mixture_meV_per_atom": -2}, "structure": {"cell": {"a": 4.97, "c": 9.744}, "sites": [["Tl", "2d", "1/3", "2/3", 0.3586], ["Sn", "1a", 0, 0, 0], ["P", "2d", "1/3", "2/3", 0.8241], ["O", "2d", "1/3", "2/3", 0.6681], ["O", "6g", 0.0579, 0.3567, 0.876]], "relaxed_in": "r²SCAN", "before_relaxation": {"source": "a guess, made by putting other elements into another crystal's structure, and relaxing or resizing it with learned potentials", "space_group": "P-3", "cell": {"a": 4.978, "c": 9.718}, "sites": [["Tl", "2d", "1/3", "2/3", 0.3616], ["Sn", "1a", 0, 0, 0], ["P", "2d", "1/3", "2/3", 0.8235], ["O", "2d", "1/3", "2/3", 0.667], ["O", "6g", 0.0589, 0.3568, 0.8758]]}}, "notes_on_the_results": {"notes": ["Through its 7 O, Tl shares edges with 3 Tl and 3 P, and corners with 6 Tl, 3 Sn and 1 P. Through its 6 O, Sn shares corners with 6 Tl and 6 P. Through its 4 O, P shares edges with 3 Tl, and corners with 1 Tl and 3 Sn.", "The formation energy is relative to hcp Tl, grey Sn, black P (measured enthalpies usually start from red P or else from white P, which lies higher) and O₂ molecules.", "The relaxed crystal is itself among the listed phases, one built by analogy with a form of Rb₂SnP₂O₈.", "No moments survive from a start with parallel spins.", "The band gap is indirect, from a point near k = (0.31, 0.31, 0.05) to L. The least direct gap lies at L. Here k is in the reciprocal axes of the conventional cell."]}, "run_times": {"relaxation_and_ground_state": ["The learned potential PET-MAD, first guess at the structure, which DFT may not use (13 atoms): 9 s on 4 vCPUs (AMD EPYC).", "Our DFT code, r²SCAN single point, 2 runs (13 atoms): 7 s (32 k-points) and 11 s (48 k-points, spin-polarised) on 4 vCPUs (Intel Xeon).", "Our DFT code, r²SCAN relaxation (13 atoms, 48 k-points, 7 steps): 16 s on 4 vCPUs (Intel Xeon).", "Our DFT code, r²SCAN relaxation (13 atoms, 243 k-points, 2 steps): 7 s on 16 vCPUs (Intel Xeon).", "Our DFT code, r²SCAN single point with band energies, 3 runs (13 atoms, 48 k-points): from 10 s (bands at 15 k-points) to 30 s (bands at 72 k-points) on 4 vCPUs (Intel Xeon), summing to 52 s.", "Our DFT code, r²SCAN+SOC single point with band energies, 2 runs (13 atoms, 32 k-points): 8 s (bands at 10 k-points) and 12 s (with a search for the band edges over many further k-points) on 16 vCPUs (Intel Xeon).", "Together these used 14 vCPU-minutes."]}}